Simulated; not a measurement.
{"property": "hyperfine couplings of a paramagnetic defect, as ESR and ENDOR would see them", "host": "bixbyite Y₂O₃", "formula": "Y2O3", "defect": "vanadium (V, which isn't a vacancy) on a site of Y", "symbol": "V_Y", "charge": 3, "spin_S": "1/2", "lies_on": "site 2 of Y's 2 kinds (6 O at a mean 2.28 Å in the crystal)", "method": "Every coupling is calculated by DFT, and not measured, in the plane-wave PAW program VASP 6.6.1 (a patched build), with the tensors as in Szász, Hornos, Marsman and Gali (Phys. Rev. B 88, 075202). Each is under its method's name: the screened hybrid HSE06; DD-PBE0, an unscreened hybrid with a share of 1/ε∞ = 0.267 of exact exchange (with ε∞ from r²SCAN in our DFT code); the meta-GGA r²SCAN; or the GGA PBEsol. With less exact exchange a trapped carrier tends to spread further. The cell has 160 sites, on r²SCAN's lattice from our DFT code, with the Γ point alone, a cutoff of 400 eV and the PAW files O, V_pv and Y_sv. The starting structure and the spin came from an earlier search over sites, shapes and spins, in r²SCAN and HSE06 in our DFT code. HSE06 relaxed it at that spin, aiming at forces under 0.05 eV/Å. Each method was then made self-consistent at that one structure and spin, from HSE06's orbitals. The contact term includes VASP's perturbative term for the core's polarisation at O and V, which VASP finds with a GGA's potential in every method. It leaves out the frozen core's polarisation at Y. The calculation is scalar-relativistic, with no spin–orbit coupling, and so has no g shift and no orbital term. It has no vibrations either. Nuclear spins, moments and abundances are from EasySpin's table, after Stone (IAEA INDC(NDS)-0658 and 0650). For V the quadrupole moment is from Stone's later table (INDC(NDS)-0833).", "lab_check": "For transition-metal guests' own nuclei, the method missed its check against 28 measured couplings: HSE06's median error in a coupling's size was 39%, with 8 within 30%. DD-PBE0's was 39%, r²SCAN's 51% and PBEsol's 48%. Even the 16 d³ and d⁵ ions of V to Fe, which have little orbital moment, were all too small in size in HSE06, by 30 to 57%. The 5 d⁷ and d⁸ ions of Co, Ni and Cu, whose orbital term is left out, were all too large, by 15 to 216%. For nuclei other than transition-metal guests' own, the method passed its check against 73 measured couplings of 45 centres: HSE06's median error in a coupling's size was 7%, with 65 within 30%. DD-PBE0's was 7%, r²SCAN's 10% and PBEsol's 19%. HSE06's median error in 16 measured quadrupole couplings' sizes was 8%, and 58 of 71 centres had the point group of their source's model. Signs weren't checked, and many of the measured values were read from abstracts or from others' tables. Another 8 measured centres have no finished calculation.", "known_error": "In tests in HSE06 on a few centres, the largest coupling of the atom with the most spin changed by up to 7% in a cell twice as large (5 centres, in SiC, AlN, Si₃N₄ and HfO₂), by up to 3% with a higher cutoff and finer grids (9 centres), and by under 1% when relaxed further (10). In the first two of those tests, weaker couplings changed by up to 11% and 6%. All of those were at the Γ point. For five more centres in smaller cells of InGaZnO₄, In₂O₃ and ZnO, three of them at a mean-value point, the higher cutoff and finer grids changed none by over 4%. In narrower gaps the spin reaches further, and the errors are larger: for Se⁺ in Si, in PBEsol, 512 sites on a mesh changed the nearest Si's coupling by about 20%, and a weaker one by over a factor of two. Each PAW file was tested on a few small radicals or free ions, against all-electron X2C in PySCF in the same functional, with the coupling's operator by our own code. Each isotope below has VASP's error in a for the worst test with s-like spin, and for the worst with pure p or d spin, whose a comes from polarisation alone, where there was such a test. Those errors are percentages of the all-electron HSE06 value, and a positive one lies on the side away from zero. With p or d spin, much of r²SCAN's and PBEsol's difference from HSE06 in a is this error in the core's treatment, so b and the atoms' spins compare the functionals more fairly. The field gradients weren't tested in that way. Quadrupole couplings of B, Zn, Ga, Ge and In may be somewhat off. Searching 47 defects again, with three times the random moves, found a state that was over 0.1 eV lower at 5 of their 154 stable charges (3%), all in oxides.", "definitions": "Couplings are for H = S·A·I, with the state's whole spin S, and include the sign of the isotope's magnetic moment. The isotropic part a is the contact term. The axial part b is half of the dipolar principal value of largest size, so an axial tensor has a + 2b along its axis and a − b across it. At g = 2, 28.0 MHz splits a line by 1 mT. Vzz is the electric field gradient's principal value of largest size, and η is |Vxx − Vyy|/|Vzz|. In the methods other than HSE06, b and Vzz are from the principal values whose axes lie nearest to HSE06's. An atom's spin is the net spin, in electrons, of all the space that is nearer to it than to any other atom, so a vacancy's is shared among its neighbours. The parts by angular momentum are those within its PAW sphere, which misses much of a diffuse orbital and can take in some of a neighbour's. Places are in Å from the defect's middle. They and the axes are in the Cartesian frame of the primitive cell below. A small v is a vacancy.", "notes": ["In DD-PBE0 and HSE06 VASP's core term at a nucleus of V was far from what its d spin would give, or differed too much between the methods, so that contact term isn't given."], "structure_in_HSE06": {"in_words": "One V lies on a 6-fold site of Y, with 5 O at 1.74 to 2.36 Å.", "atoms_as_element_x_y_z_spin": ["V 0.00 0.00 0.00 -0.02", "O 1.23 -0.85 0.90 0.00", "O -0.79 1.21 0.99 0.04", "O 1.06 0.99 -1.01 0.02", "O -0.81 -0.89 -1.30 0.03", "O -1.41 -1.41 1.25 0.00", "O -1.72 1.90 -1.55 0.84"]}, "spin_on_all_atoms_by_element": {"HSE06": {"O": 1.04, "V": -0.02, "Y": -0.03}, "DD-PBE0": {"O": 1.04, "V": -0.02, "Y": -0.03}, "r²SCAN": {"O": 1.04, "V": -0.02, "Y": -0.03}, "PBEsol": {"O": 1.03, "V": -0.01, "Y": -0.02}}, "isotopes": {"⁵¹V": {"I": "7/2", "γ/2π_MHz/T": 11.213, "Q_barn": -0.052, "natural_abundance_percent": 99.75, "tests_on_radicals": {"with pure d spin": {"all_electron_a_in_HSE06_MHz": -278, "VASP's_error_percent": {"HSE06": 1, "PBEsol": 5}}}}, "¹⁷O": {"I": "5/2", "γ/2π_MHz/T": -5.774, "Q_barn": -0.0256, "natural_abundance_percent": 0.038, "tests_on_radicals": {"with s-like spin": {"all_electron_a_in_HSE06_MHz": -275, "VASP's_error_percent": {"HSE06": 3, "r²SCAN": 15, "PBEsol": 6}}, "with pure p spin": {"all_electron_a_in_HSE06_MHz": -58.8, "VASP's_error_percent": {"HSE06": 5, "r²SCAN": 69, "PBEsol": 19}}, "VASP's_error_in_b_in_HSE06_percent": 2}}, "⁸⁹Y": {"I": "1/2", "γ/2π_MHz/T": -2.095, "natural_abundance_percent": 100.0, "tests_on_radicals": {"with pure d spin": "none", "with s-like spin": {"all_electron_a_in_HSE06_MHz": -782, "VASP's_error_percent": {"HSE06": 3, "r²SCAN": 4, "PBEsol": 3}}, "VASP's_error_in_b_in_HSE06_percent": 8}}}, "about_the_shells": "No symmetry was imposed on the runs. The approximate point group has those of the crystal's operations that keep the nearby atoms within 0.07 Å (0.2 Å in a flexible network, if its bonds match), and the main spins and their couplings within 15%, in HSE06 or on a mesh if one was run. Spins and tensors are averaged over it, since the supercell and its k-point often have less symmetry than the defect. Where they split like nuclei by more than that, the group found is too low. A shell is the nuclei of one element that lie about as far from the defect's middle and whose principal values match within about 5% of the largest, by symmetry or by chance. Its values are their mean, and its place, neighbours and axis are those of one of them. Only the defect's own atoms, those with the most spin and the most strongly coupled are given, and none that lies nearly as close to the defect's image in the next cell. The values are for one frozen structure, whose spin can be gathered on fewer atoms than ESR finds. A real centre that hops or tunnels between like distortions shows their average, and one on another of the host's sites may differ.", "approximate_point_group": "C1", "shells": [{"nucleus": "⁵¹V", "count": 1, "role": "the defect's own", "place_Å": "0.00 0.00 0.00", "from_the_nearest_atom_with_the_most_spin_Å": 3.0, "neighbours": "5 O at 1.74 to 2.36 Å", "spin_on_each_atom": {"HSE06": -0.018, "DD-PBE0": -0.018, "r²SCAN": -0.016, "PBEsol": -0.013}, "spin_in_its_sphere_in_HSE06": {"s": -0.001, "p": -0.001, "d": -0.017}, "isotropic_a_MHz": {"r²SCAN": -4.77, "PBEsol": -2.78}, "axial_b_MHz": {"HSE06": -0.54, "DD-PBE0": -0.6, "r²SCAN": -0.2, "PBEsol": 0.54}, "axis_of_b_in_HSE06": "0.62 -0.49 0.61", "quadrupole_coupling_eQVzz/h_MHz": {"HSE06": 5.28, "DD-PBE0": 5.31, "r²SCAN": 5.36, "PBEsol": 5.16}, "η_in_HSE06": 0.72}, {"nucleus": "¹⁷O", "count": 1, "role": "the one with the most spin in HSE06", "place_Å": "-1.72 1.90 -1.55", "neighbours": "3 Y at 2.25 to 2.36 Å", "spin_on_each_atom": {"HSE06": 0.839, "DD-PBE0": 0.85, "r²SCAN": 0.755, "PBEsol": 0.609}, "spin_in_its_sphere_in_HSE06": {"s": 0.012, "p": 0.668}, "isotropic_a_MHz": {"HSE06": -42.8, "DD-PBE0": -43.9, "r²SCAN": -87.6, "PBEsol": -22.9}, "core's_part_of_a_in_HSE06_MHz": 105, "axial_b_MHz": {"HSE06": -123, "DD-PBE0": -125, "r²SCAN": -113, "PBEsol": -88.6}, "principal_values_in_HSE06_MHz": [-289, 81.2, 79.7], "axis_of_b_in_HSE06": "-0.57 0.65 -0.50", "quadrupole_coupling_eQVzz/h_MHz": {"HSE06": -14.9, "DD-PBE0": -15.1, "r²SCAN": -13.3, "PBEsol": -10.1}, "η_in_HSE06": 0.07}, {"nucleus": "¹⁷O", "count": 1, "place_Å": "-3.53 3.86 -1.33", "from_the_nearest_atom_with_the_most_spin_Å": 2.68, "neighbours": "4 Y at 2.19 to 2.38 Å", "spin_on_each_atom": {"HSE06": 0.096, "DD-PBE0": 0.09, "r²SCAN": 0.133, "PBEsol": 0.162}, "spin_in_its_sphere_in_HSE06": {"s": 0.003, "p": 0.088}, "isotropic_a_MHz": {"HSE06": -17.9, "DD-PBE0": -17.8, "r²SCAN": -24.4, "PBEsol": -12.9}, "core's_part_of_a_in_HSE06_MHz": 14.2, "axial_b_MHz": {"HSE06": -16.7, "DD-PBE0": -15.7, "r²SCAN": -22.0, "PBEsol": -25.0}, "principal_values_in_HSE06_MHz": [-51.2, -1.32, -1.12], "axis_of_b_in_HSE06": "-0.65 0.70 0.29", "quadrupole_coupling_eQVzz/h_MHz": {"HSE06": -1.41, "DD-PBE0": -1.29, "r²SCAN": -2.01, "PBEsol": -2.45}, "η_in_HSE06": 0.69}, {"nucleus": "¹⁷O", "count": 1, "place_Å": "-0.79 1.21 0.99", "from_the_nearest_atom_with_the_most_spin_Å": 2.79, "neighbours": "1 V at 1.75 Å and 3 Y at 2.49 to 2.71 Å", "spin_on_each_atom": {"HSE06": 0.038, "DD-PBE0": 0.036, "r²SCAN": 0.044, "PBEsol": 0.051}, "spin_in_its_sphere_in_HSE06": {"s": 0.001, "p": 0.034}, "isotropic_a_MHz": {"HSE06": -7.18, "DD-PBE0": -7.23, "r²SCAN": -8.75, "PBEsol": -4.57}, "core's_part_of_a_in_HSE06_MHz": 5.69, "axial_b_MHz": {"HSE06": -6.57, "DD-PBE0": -6.42, "r²SCAN": -7.44, "PBEsol": -8.09}, "principal_values_in_HSE06_MHz": [-20.3, -0.72, -0.48], "axis_of_b_in_HSE06": "0.34 -0.24 0.91", "quadrupole_coupling_eQVzz/h_MHz": {"HSE06": -2.37, "DD-PBE0": -2.4, "r²SCAN": -2.09, "PBEsol": -1.71}, "η_in_HSE06": 0.38}, {"nucleus": "¹⁷O", "count": 1, "place_Å": "-0.81 -0.89 -1.30", "from_the_nearest_atom_with_the_most_spin_Å": 2.95, "neighbours": "1 V at 1.77 Å and 3 Y at 2.52 to 2.71 Å", "spin_on_each_atom": {"HSE06": 0.026, "DD-PBE0": 0.025, "r²SCAN": 0.031, "PBEsol": 0.037}, "spin_in_its_sphere_in_HSE06": {"s": 0.001, "p": 0.024}, "isotropic_a_MHz": {"HSE06": -4.29, "DD-PBE0": -4.38, "r²SCAN": -5.52, "PBEsol": -2.54}, "core's_part_of_a_in_HSE06_MHz": 3.94, "axial_b_MHz": {"HSE06": -4.68, "DD-PBE0": -4.56, "r²SCAN": -5.34, "PBEsol": -5.87}, "principal_values_in_HSE06_MHz": [-13.7, 0.53, 0.24], "axis_of_b_in_HSE06": "-0.25 0.96 -0.11", "quadrupole_coupling_eQVzz/h_MHz": {"HSE06": -2.58, "DD-PBE0": -2.61, "r²SCAN": -2.31, "PBEsol": -1.92}, "η_in_HSE06": 0.88}, {"nucleus": "¹⁷O", "count": 1, "place_Å": "1.06 0.99 -1.01", "from_the_nearest_atom_with_the_most_spin_Å": 2.98, "neighbours": "1 V at 1.77 Å and 3 Y at 2.49 to 2.66 Å", "spin_on_each_atom": {"HSE06": 0.018, "DD-PBE0": 0.017, "r²SCAN": 0.019, "PBEsol": 0.019}, "spin_in_its_sphere_in_HSE06": {"p": 0.016}, "isotropic_a_MHz": {"HSE06": -2.67, "DD-PBE0": -2.56, "r²SCAN": -2.79, "PBEsol": -0.61}, "core's_part_of_a_in_HSE06_MHz": 2.68, "axial_b_MHz": {"HSE06": -3.3, "DD-PBE0": -3.27, "r²SCAN": -3.53, "PBEsol": -3.29}, "principal_values_in_HSE06_MHz": [-9.28, 0.74, 0.53], "axis_of_b_in_HSE06": "0.91 -0.33 0.25", "quadrupole_coupling_eQVzz/h_MHz": {"HSE06": -1.68, "DD-PBE0": -1.7, "r²SCAN": -1.38, "PBEsol": -1.11}, "η_in_HSE06": 0.35}, {"nucleus": "⁸⁹Y", "count": 1, "place_Å": "-2.58 2.80 0.33", "from_the_nearest_atom_with_the_most_spin_Å": 2.25, "neighbours": "6 O at 2.19 to 2.49 Å", "spin_on_each_atom": {"HSE06": -0.012, "DD-PBE0": -0.012, "r²SCAN": -0.013, "PBEsol": -0.011}, "spin_in_its_sphere_in_HSE06": {"s": -0.002, "p": -0.007, "d": -0.014}, "isotropic_a_MHz": {"HSE06": 8.11, "DD-PBE0": 8.14, "r²SCAN": 8.04, "PBEsol": 6.21}, "axial_b_MHz": {"HSE06": 0.17, "DD-PBE0": 0.18, "r²SCAN": 0.21, "PBEsol": 0.11}, "principal_values_in_HSE06_MHz": [8.45, 7.98, 7.89], "axis_of_b_in_HSE06": "-0.55 0.55 0.62"}, {"nucleus": "⁸⁹Y", "count": 1, "place_Å": "0.15 2.45 -2.81", "from_the_nearest_atom_with_the_most_spin_Å": 2.32, "neighbours": "6 O at 2.17 to 2.49 Å", "spin_on_each_atom": {"HSE06": -0.006, "DD-PBE0": -0.006, "r²SCAN": -0.007, "PBEsol": -0.006}, "spin_in_its_sphere_in_HSE06": {"s": -0.001, "p": -0.004, "d": -0.007, "f": 0.001}, "isotropic_a_MHz": {"HSE06": 5.4, "DD-PBE0": 5.53, "r²SCAN": 5.41, "PBEsol": 4.01}, "axial_b_MHz": {"HSE06": 0.21, "DD-PBE0": 0.22, "r²SCAN": 0.24, "PBEsol": 0.13}, "principal_values_in_HSE06_MHz": [5.82, 5.34, 5.05], "axis_of_b_in_HSE06": "0.80 -0.20 -0.57"}], "agreement_between_methods": {"about": "Each is against HSE06. The overlap is 1 − Σ|s − s′|/Σ(|s| + |s′|) over all atoms, and is 1 where their spins are the same. The counts and the mean are over the shells above that have a principal value of 5 MHz or more in HSE06, and the mean is of the changes' sizes, in the principal value whose axis lies nearest to that of HSE06's largest. DD-PBE0 has nearly HSE06's share of exact exchange in this host, so their agreement is little test.", "DD-PBE0": {"overlap_of_the_atoms'_spins": 0.99, "shells_with_the_same_sign_of_a": "7 of 7", "same_strongest_shell": true, "mean_change_in_the_largest_principal_value_percent": 2}, "r²SCAN": {"overlap_of_the_atoms'_spins": 0.92, "shells_with_the_same_sign_of_a": "7 of 7", "same_strongest_shell": true, "mean_change_in_the_largest_principal_value_percent": 12}, "PBEsol": {"overlap_of_the_atoms'_spins": 0.79, "shells_with_the_same_sign_of_a": "7 of 7", "same_strongest_shell": true, "mean_change_in_the_largest_principal_value_percent": 19}}, "host_crystal": {"space_group": "Ia-3", "primitive_cell_Å": ["5.3045 5.3045 5.3045", "5.3045 -5.3045 -5.3045", "-5.3045 5.3045 -5.3045"], "supercell_matrix": [[-1, 1, 0], [0, -1, 1], [1, 2, 1]], "nearest_image_Å": 15}, "run_times": ["a rough start in PBEsol or PBEsol+U, an HSE06 relaxation, and the couplings in HSE06 and then in the three other methods, in VASP (160 atoms): 24,178 s on 32 vCPUs (Intel Xeon)."]}